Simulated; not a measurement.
{"formula": "Hf4IrAs", "space_group": "P4/mcc", "property": "orbital make-up of the electronic states", "method": {"name": "r²SCAN, with Löwdin's projections of the states", "program": "our DFT code", "known_error": "In our tests on 61 crystals, our DFT code and VASP agreed within 0.05 eV on a centre and 1 point on a share nine times in ten, but another choice of orbitals often changes a share by 10 to 60% of itself, and typically moves a centre by 0.1 eV, or by 0.3 for an early metal's d and 0.7 for a metal's p."}, "notes": ["Our DFT code projects the states on free atoms' orbitals, made orthogonal by Löwdin's method, and our own script averages over energy, so counts and shares are approximate.", "A shell's centre is the mean energy of the middle 80% of its filled states, over all its element's atoms, and its marks are the means around their 10% and 90% points. Its count includes its share of the bonds, so a formally empty shell has one too.", "Energies are from the Fermi level, and states are counted down to −12 eV, or −17 for Hf 5d, As 4s and As 4p. A shell may have gaps between its marks, so its centre is a mean and needn't be a level. Weight in a distant band can pull a mark far out, and the centre too.", "Densities of states are of both spins, and are converged to about 5%, except beside narrow peaks and in dips. Those at the Fermi level are averaged over about 0.1 eV, so beside a steep edge they take in its tail.", "The rest of the states lies in shells that aren't named, such as most elements' outer s, or in no orbital, as between the atoms. Most metals' empty p shells aren't projected on, so their neighbours' counts and shares take in part of that weight.", "These states are calculated without spin–orbit coupling, which would split Hf 5d and Ir 5d."], "structure": {"cell": {"a": 6.486, "c": 5.556}, "sites": [["Hf", "8m", 0.1559, 0.3336, 0], ["Ir", "2a", 0, 0, 0.25], ["As", "2c", 0.5, 0.5, 0.25]], "relaxed_in": "r²SCAN", "starting_structure": "a calculated one, made by putting other elements into a structure from the Materials Project or the Crystallography Open Database and relaxing it with the learned potential PET-OMat"}, "values": {"filled_shells": {"Hf 5d": {"electrons_per_atom": 3.0, "centre_eV": -2.04, "lower_mark_eV": -5.2, "upper_mark_eV": -0.3}, "Ir 5d": {"electrons_per_atom": 7.9, "centre_eV": -3.54, "lower_mark_eV": -4.9, "upper_mark_eV": -1.5}, "As 4s": {"electrons_per_atom": 1.5, "centre_eV": -12.12, "lower_mark_eV": -13.7, "upper_mark_eV": -7.1}, "As 4p": {"electrons_per_atom": 3.6, "centre_eV": -4.38, "lower_mark_eV": -6.9, "upper_mark_eV": -1.9}}, "states_at_the_fermi_level_per_eV_per_atom": 0.75, "mean_states_per_eV_per_atom_in_ranges_from_the_fermi_level": {"−1.5 to 0 eV": 0.83, "−0.3 to 0 eV": 0.97, "0 to 0.3 eV": 0.66, "0 to 1.5 eV": 0.63}, "shares_at_the_fermi_level_percent": {"Hf 5d": 77, "Ir 5d": 7, "As 4p": 3, "the rest": 12}, "states_at_the_fermi_level_per_eV_per_atom_of_its_element": {"Hf 5d": 0.87, "Ir 5d": 0.33, "As 4s": 0.022, "As 4p": 0.13}}, "ground_state": {"method": "r²SCAN", "program": "our DFT code", "energy_above_hull_meV_per_atom": 72, "magnetic_order": "none"}, "repeats": [{"of": "the analysis of the shells", "report": ["Our own script projected VASP's r²SCAN states of our DFT code's structure on free atoms' orbitals, made orthogonal by Löwdin's method, so counts and shares are approximate.", "Filled states per atom, of the shells that this analysis covers, with their centre, and in brackets their mean energies around the 10% and the 90% mark: Hf 5d, 3.0 electrons at −2.03 eV (−5.14 to −0.28); Ir 5d, 7.9 electrons at −3.53 eV (−4.90 to −1.53); As 4s, 1.5 electrons at −12.15 eV (−13.66 to −7.28); As 4p, 3.7 electrons at −4.38 eV (−6.81 to −1.86).", "Energies are from the Fermi level, and states are counted down to −12 eV, or −17 for Hf 5d, As 4s and As 4p. A shell may have gaps between its marks, and a little weight in a distant band can pull either one far out."]}, {"of": "the analysis of the Fermi level", "report": ["Our own script projected VASP's r²SCAN states of our DFT code's structure on free atoms' orbitals, made orthogonal by Löwdin's method, so counts and shares are approximate.", "States at the Fermi level, per eV and per atom of each element: Hf 5d 0.889, Ir 5d 0.332, As 4s 0.022 and As 4p 0.130. So the states there are 77% Hf 5d, 7% Ir 5d, 3% As 4p and 12% in other orbitals.", "All the states, of both spins, per eV and atom: 0.766 at the Fermi level. Below it they average 0.964 over 0.3 eV and 0.831 over 1.5 eV, and above it 0.669 and 0.637.", "Within 1.5 eV of the Fermi level, and averaged over about 0.1 eV, that density is highest (1.13) at −0.25 eV, and stays above half of that from −1.28 to +0.68 eV. It is lowest (0.46) at +0.80 eV."]}], "notes_on_the_results": {"notes": ["Within 1.5 eV of the Fermi level the density of states, per eV and atom and averaged over about 0.1 eV, is highest (1.12) at −0.25 eV. It stays above half of that from −1.28 to +0.68 eV. Within 1.5 eV of the Fermi level it is lowest (0.45) at +0.80 eV."]}, "run_times": {"this_property": ["Our DFT code, r²SCAN single point with density of states (12 atoms, 252 k-points, 1,200-point k-mesh for the density of states): 80 s on 16 vCPUs (Intel Xeon)."]}}